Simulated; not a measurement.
{"formula": "Mn4GaGeC2", "space_group": "P-6m2", "property": "vacancy", "of": {"defect": "Ge vacancy", "charge": 0}, "method": {"name": "r²SCAN supercell, relaxed in a fixed cell", "program": "dft", "known_error": "In 25 pure metals the vacancy's energy was 0.3 eV from the measured one on average and up to 1.1 eV off; no alloy or metallic compound was checked, and of magnetic compounds only two oxides, whose O vacancies were 0.3 and 0.9 eV too high."}, "notes": ["It is in a ferrimagnetic supercell of 96 atoms that repeats every 10.2 Å.", "In the compound the chemical potential of Ge is at most its element's, and wherever it is lower, the vacancy costs less by as much.", "The remaining notes are on the crystal's structure and ground state.", "r²SCAN can give a metal moments that are too large, or that the real one lacks, and can choose the wrong order."], "caution": "The crystal's structure or ground state is in some doubt; see the notes after the results.", "structure": {"cell": {"a": 2.948, "c": 12.013}, "sites": [["Mn", "2g", 0, 0, 0.342], ["Mn", "2h", "1/3", "2/3", 0.1704], ["Ga", "1a", 0, 0, 0], ["Ge", "1d", "1/3", "2/3", 0.5], ["C", "2i", "2/3", "1/3", 0.2526]], "relaxed_in": "r²SCAN", "starting_structure": "a calculated one from the Open Quantum Materials Database"}, "values": {"formation_energy_with_its_atom_put_in_its_element_eV": 0.75, "the_same_with_no_atom_moved_eV": 1.06, "element_as": "Ge (space group Fd-3m)", "change_of_net_moment_muB": 2.6}, "ground_state": {"method": "r²SCAN", "program": "dft", "energy_above_hull_meV_per_atom": 54, "magnetic_order": "ferrimagnetic", "kind_of_order_is_decided_in_this_method": false}, "notes_on_the_results": {"notes": ["Relaxing moves the nearest atoms: 6 Mn by 0.02 Å outwards on average; 6 Ge by 0.13 Å inwards.", "A learned potential (PET-OMat) gave DFT its first guess, and found no other low minimum by pushing the atoms around this vacancy.", "The remaining notes are on the crystal's structure and ground state.", "The magnetic order is undecided, since the lowest states are too close to rank with confidence.", "In its magnetic order, a distortion shifts atoms by up to 0.03 Å, which is averaged out in the structure that is given."]}, "run_times": {"this_property": ["The learned potential PET-OMat, relaxations of a supercell with a vacancy (95 atoms, 1 defect position): 44 s on 16 vCPUs (Intel Xeon).", "r²SCAN relaxation in a fixed cell, 2 runs (3×3×3 k-mesh, spin-polarised): 2.1 min (96 atoms, 6 steps) and 12 min (95 atoms, 12 steps) on 16 vCPUs.", "r²SCAN single point, 3 runs (spin-polarised): from 22 s (8 atoms, 1,800 k-points) to 7.8 min (95 atoms, 150 k-points) on 16 vCPUs, summing to 9.5 min.", "r²SCAN single point (8 atoms, 324 k-points, spin-polarised): 25 s on 4 vCPUs (Intel Xeon).", "Together these used 6.6 vCPU-hours.", "Its runs, timed or not, include those on the perfect crystal, but not any shared ones behind its element's energy."]}}